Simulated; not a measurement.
{"formula": "ZnAl2O4", "space_group": "Fd-3m", "property": "the electronic and static permittivities, Born charges and optical vibrations at Γ", "method": {"name": "the dielectric response, starting from the crystal as relaxed in B3LYP", "program": "our DFT code", "run_in": "B3LYP", "as_run": ["Our DFT code calculated the response to a field and the vibrations at Γ by perturbation theory in B3LYP, for the relaxed crystal."], "by_quantity": ["birefringence: B3LYP, of the electrons alone, at long wavelengths; in size", "refractive index: B3LYP, of the electrons alone, at long wavelengths"], "in_general": "Perturbation theory gives the electronic permittivity and, except in most magnets, the Born charges. Where it can't take the ground state's functional, another stands in. Harmonic vibrations give the ions' part. Against measurements, r²SCAN's electronic permittivity was typically 5% off (HSE06's 2%), at worst 31% high or 66% low, and the top frequency 3%. Across 120 crystals, r²SCAN's static permittivity was typically 4% off below 20, and 21% above. Our DFT code gives the electrons' response and force constants. A repeat uses VASP. Our own scripts take slopes where runs give only forces or Berry phases, impose symmetry and sum rules, find the modes, and apply Gonze and Lee's formulas."}, "notes": ["Our DFT code calculated the response to a field and the vibrations at Γ by perturbation theory in B3LYP, for the relaxed crystal."], "values": {"electronic_permittivity": 3.13, "static_permittivity": 9.0, "refractive_index": 1.769, "birefringence": 0, "lowest_optical_vibration_at_Γ_in_cm⁻¹": 195, "highest_vibration_at_Γ_without_the_longitudinal_shift_in_cm⁻¹": 774, "highest_vibration_at_Γ_with_the_longitudinal_shift_in_cm⁻¹": 824}, "structure": {"origin_choice": 2, "cell": {"a": 8.134}, "sites": [["Zn", "8a", 0.125, 0.125, 0.125], ["Al", "16d", 0.5, 0.5, 0.5], ["O", "32e", 0.2645, 0.2645, 0.2645]], "relaxed_in": "B3LYP", "starting_structure": "a measured one from the Crystallography Open Database"}, "notes_on_the_results": {"notes": ["Electronic permittivity ε∞, with the ions held: 3.13. Well below the gap and above the vibrations, the mean gives a refractive index of 1.769.", "Born charges in e, as means over directions: Zn +2.11, Al +2.94, O −2.00 (principal values −2.25, −1.87 and −1.87).", "Static permittivity, with the ions free and the cell held: 8.95. Of the 5.83 that the ions add to the mean, 3.92 comes from the vibration at 460 cm⁻¹ (kinetic energy 61% Al and 37% O), 0.83 from that at 221 cm⁻¹ (56% Zn, 22% Al and 21% O) and 0.62 from that at 639 cm⁻¹ (55% O and 45% Al). The polar vibrations' mean frequency, weighted by what each adds and taken over inverse squares, is 389 cm⁻¹.", "Optical vibrations at Γ, without the longitudinal shift, in cm⁻¹: 195 (×3), 221* (×3), 259 (×3), 346 (×3), 385 (×2), 412 (×2), 448 (×3), 460* (×3), 492 (×3), 541* (×3), 601 (×2), 639* (×3), 655 (×3), 659, 762, 774. Those marked * are infrared-active. The lowest one's kinetic energy is 94% Zn, and the highest one's 100% O. With the field that a long polar wave brings, the highest frequency in any direction is 824 cm⁻¹, and that vibration's kinetic energy is 56% O and 43% Al."]}, "run_times": {"this_calculation": ["Our DFT code, B3LYP DFPT Γ-point phonons with their ground state (14 atoms, 4×4×4 k-mesh): 1.9 min on 16 vCPUs (AMD EPYC).", "Our DFT code, B3LYP single point (14 atoms, 16 k-points): 8 s on 16 vCPUs (AMD EPYC).", "Our DFT code, B3LYP DFPT permittivity and Born charges with their ground state, 2 runs (14 atoms): 28 s (16 k-points) and 78 s (4×4×4 k-mesh) on 16 vCPUs (AMD EPYC).", "Together these used 62 vCPU-minutes."]}}